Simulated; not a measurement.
{"formula": "C20H22CuO4", "space_group": "P-1", "property": "refractive index and optical absorption", "method": {"name": "r²SCAN+rVV10 by independent particles, moved to HSE06's gap, without excitons, local fields, phonons or spin–orbit coupling", "program": "dft", "known_error": "We have no test on magnets, and in our tests on 54 other crystals with direct gaps over 1.2 eV, it missed the refractive index measured below the gap by 3% on average."}, "notes": ["In a magnet one shift for all transitions is crude, and those within an ion's own shell, which colour many such crystals, are missing. Local fields, which are strong in a molecule or a molecular ion, would lower the index most along its bonds, and can halve the birefringence, though they hardly changed a carbonate's.", "The onsets share the error of HSE06's gap. In our tests on nine magnetic oxides of copper, HSE06's gap was always wider than the measured one, by 1.4 eV on average.", "Coordinates of k are in the reciprocal axes of the conventional cell.", "The remaining notes are on the crystal's structure and ground state.", "r²SCAN binds monovalent Cu in oxides too weakly against divalent Cu and the metal, by about 0.1 eV for each Cu atom in our test against measurement. So it makes Cu₂O unstable against CuO and Cu, though the real one is stable.", "Without a U, the gap in r²SCAN+rVV10 of a compound with moments on an open d shell can be several times too narrow.", "r²SCAN+rVV10 can choose the wrong magnetic order, or give one to a crystal that really has none."], "caution": "Some of these results are doubtful; see the notes after them.", "values": {"refractive_index_at_long_wavelengths": 1.82, "electronic_permittivity": 3.31, "refractive_index_at_589_nm": 1.89, "refractive_index_at_589_nm_by_polarisation": {"at 46° from b": 1.54, "at 21° from c": 1.9, "at 34° from a": 2.17}, "birefringence_at_long_wavelengths": 0.527, "birefringence_at_589_nm": 0.626, "abbe_number": 15, "onset_of_direct_absorption_at_1_per_μm_eV": 3.93, "onset_above_band_gap_eV": 0.85, "onset_of_direct_absorption_at_10_per_μm_eV": 4.01, "direct_absorption_at_589_nm_per_μm": 0, "efficiency_of_an_ideal_solar_cell_0.5_μm_thick_by_direct_absorption_percent": 0.3}, "structure": {"cell": {"a": 6.224, "b": 8.106, "c": 8.701, "alpha": 78.1, "beta": 75.72, "gamma": 78.5}, "sites": [["Cu", "1a", 0, 0, 0], ["H", "2i", 0.0534, 0.6481, 0.3085], ["H", "2i", 0.1195, 0.3804, 0.4435], ["H", "2i", 0.1826, 0.1632, 0.5266], ["H", "2i", 0.1941, 0.2239, 0.3173], ["H", "2i", 0.1396, 0.8937, 0.5779], ["H", "2i", 0.1635, 0.6321, 0.7779], ["H", "2i", 0.2331, 0.6133, 0.0489], ["H", "2i", 0.2743, 0.5069, 0.6222], ["H", "2i", 0.4287, 0.6556, 0.6488], ["H", "2i", 0.4334, 0.3057, 0.1052], ["H", "2i", 0.4771, 0.922, 0.4303], ["C", "2i", 0.1035, 0.2506, 0.436], ["C", "2i", 0.1398, 0.7721, 0.5417], ["C", "2i", 0.2092, 0.6993, 0.2645], ["C", "2i", 0.2595, 0.6329, 0.6544], ["C", "2i", 0.2751, 0.7778, 0.3699], ["C", "2i", 0.3174, 0.6791, 0.1081], ["C", "2i", 0.3368, 0.1805, 0.9518], ["C", "2i", 0.3707, 0.1104, 0.8039], ["C", "2i", 0.4598, 0.8625, 0.334], ["C", "2i", 0.483, 0.2725, 0.9854], ["O", "2i", 0.1588, 0.1481, 0.0586], ["O", "2i", 0.224, 0.0179, 0.8038]], "relaxed_in": "r²SCAN+rVV10", "starting_structure": "a measured one from the Crystallography Open Database"}, "ground_state": {"method": "r²SCAN+rVV10", "program": "dft", "energy_above_hull_meV_per_atom": 183, "magnetic_order": "ferromagnetic", "kind_of_order_is_decided_in_this_method": false}, "notes_on_the_results": {"notes": ["Every transition is moved up by 1.48 eV, which makes the least direct gap 3.25 eV, as in HSE06. The band gap in HSE06 is 3.08 eV, and without a phonon or the flip of a spin nothing is absorbed between the two.", "The transition across r²SCAN+rVV10's least direct gap, at the zone-boundary point k = (0, 0, 0.5), is forbidden or nearly so: its Kane energy 2|p|²/m is under 0.01 eV. The first transition at that point whose mean Kane energy is 1 eV or more lies 1.19 eV higher.", "Direct absorption that is under 1 per μm, but can still matter in a thick piece, begins at the least direct gap of 3.25 eV.", "Some polarisation reaches 1 per μm at 3.67 eV, but from 3.75 to 3.91 eV none does, and only at 4.16 eV do they all. The first polarisation lies at 39° from a and the last at 44° from b, 86° apart. In between, the strongest absorption falls back to 0.20 per μm, at 3.88 eV.", "Up to 10 eV, the mean ε₂, smoothed by 0.1 eV, has peaks of 4.6 at 4.5 eV, 4.1 at 5.6 eV, 0.54 at 7.0 eV and 1.2 at 8.3 eV.", "Sunlight (AM1.5G) offers 1.5 mA/cm² above the band gap of 3.08 eV, of which a film 500 nm thick on a mirror, with no reflection at its front, absorbs 0.1 by direct transitions. With only the radiative loss of a perfect absorber with that gap, a film's efficiency would be 0.3%.", "A weaker band lies below the main absorption, and the onset at 1 per μm may be either's.", "The remaining notes are on the crystal's structure and ground state.", "Its volume ends 7% smaller than in the measured structure from which it began. The calculation leaves out thermal and zero-point expansion.", "The magnetic order is undecided, since the lowest states are too close to rank with confidence.", "The gap depends on the order: in r²SCAN+rVV10 and on the same k-points, another state, with opposed spins and no net moment, has a gap that is 0.05 eV wider."]}, "run_times": {"this_property": ["HSE06 single point with band energies (47 atoms, 18 k-points, bands at 7 k-points, spin-polarised): 2.0 min on 16 vCPUs (Intel Xeon).", "r²SCAN+rVV10 single point with independent-particle optics (47 atoms, 96 k-points, 179 bands, k·p interpolation between the k-points, spin-polarised): 2.6 min on 16 vCPUs (Intel Xeon).", "r²SCAN+rVV10 single point with independent-particle optics (47 atoms, 96 k-points, 1 k-point for the optics, 60 empty bands, spin-polarised): 80 s on 16 vCPUs (Intel Xeon).", "Together these used 95 vCPU-minutes."]}}